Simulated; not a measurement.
{"formula": "NaScV2O7", "space_group": "C2", "property": "relaxed structure and formation energy", "method": {"name": "r²SCAN", "program": "dft", "known_error": "On oxides and halides in our tests, it missed measured formation enthalpies by 0.07 eV per atom and volumes by 1% on average. Its competing phases and elements may have used any of our builds. Put on one zero, their energies agreed within 0.13 meV per atom in nine of ten, but about one magnetic run in fifty ended in another state."}, "notes": ["A learned potential took the relaxation's first steps, and DFT finished it. No distortion of lower symmetry was looked for, except any that an order of spins or orbitals brings, so the crystal may be unstable against one.", "The hull is built from a list of measured and predicted phases of these elements, in the same method. Most of those were relaxed by a learned potential and then loosely by DFT, which in a few left the potential's cell as it was.", "In our tests the cohesive energies of 22 transition metals missed by 0.4 eV per atom on average, and a compound carries its elements' errors in proportion.", "A label such as O1 counts that element's sites, in the structure's order.", "The formation energy is relative to bcc Na, hcp Sc (ferromagnetic in r²SCAN, unlike the real metal; the moments lower that metal by about 40 meV per Sc atom), bcc V and O₂ molecules.", "Our list of phases has no other structure of this formula, so none was compared.", "In a chromate or an alkali metal's vanadate, the gap in r²SCAN can be too wide, as four were by 15 to 23% in our tests."], "values": {"formation_energy_eV_per_atom": -2.862, "energy_above_hull_meV_per_atom": 0, "cohesive_energy_eV_per_atom": 5.98, "band_gap_eV": 3.54, "gap_is_direct": false, "least_direct_gap_eV": 3.57, "density_g_per_cm3": 3.14, "volume_Å3_per_atom": 13.55, "magnetic_order": "none", "dimensions_of_bonding": 3, "is_polar": true, "nearest_neighbours_Å": {"V–O": 1.68, "Sc–O": 2.09, "Na–O": 2.32}, "neighbours": {"Na": "8 O (4 at 2.32 to 2.34 and 4 at 2.98 to 3.01 Å)", "Sc": "6 O (2 at 2.09, 2 at 2.10 and 2 at 2.12 Å) [ScO₆ octahedron, angles 82 to 104°]", "V": "4 O (1 at 1.68, 2 at 1.69 and 1 at 1.78 Å) [VO₄ tetrahedron]", "O1": "2 V at 1.78 Å (139° apart) and 2 Na at 3.01 Å", "O2 and O4": "1 V at 1.69 Å, 1 Sc at 2.10 to 2.12 Å and 1 Na at 2.32 to 2.34 Å", "O3": "1 V at 1.68 Å, 1 Sc at 2.09 Å (V–O–Sc 155°) and 1 Na at 2.98 Å"}, "shortest_distances_of_other_pairs_Å": {"Na–V": 3.27, "V–V": 3.34, "Na–Sc": 3.35, "Sc–V": 3.43}, "lowest_mixture_of_other_formulas": [{"formula": "Na3Sc2V3O12", "space_group": "Ia-3d", "share_of_atoms": 0.455, "formation_energy_eV_per_atom": -2.888, "structure_is_from": "the Materials Project"}, {"formula": "NaV3O8", "space_group": "P2_1/m", "share_of_atoms": 0.273, "formation_energy_eV_per_atom": -2.503, "structure_is_from": "the Materials Project"}, {"formula": "ScVO4", "space_group": "I4_1/amd", "share_of_atoms": 0.273, "formation_energy_eV_per_atom": -3.138, "structure_is_from": "the Materials Project"}], "energy_above_that_mixture_meV_per_atom": -11}, "structure": {"cell": {"a": 7.244, "b": 8.673, "c": 4.872, "beta": 103.15}, "sites": [["Na", "2a", 0, 0, 0], ["Sc", "2a", 0, 0.6136, 0], ["V", "4c", 0.2104, 0.2757, 0.4147], ["O", "2b", 0, 0.2032, 0.5], ["O", "4c", 0.1221, 0.7914, 0.2827], ["O", "4c", 0.1667, 0.4471, 0.2503], ["O", "4c", 0.2283, 0.6444, 0.8054]], "relaxed_in": "r²SCAN", "before_relaxation": {"source": "a calculated one from the Open Quantum Materials Database", "space_group": "C2", "cell": {"a": 7.132, "b": 8.681, "c": 4.855, "beta": 102.73}, "sites": [["Na", "2a", 0, 0, 0], ["Sc", "2a", 0, 0.612, 0], ["V", "4c", 0.2134, 0.2767, 0.4153], ["O", "2b", 0, 0.1998, 0.5], ["O", "4c", 0.1158, 0.7934, 0.2789], ["O", "4c", 0.1707, 0.4506, 0.2515], ["O", "4c", 0.2308, 0.6411, 0.8099]]}}, "notes_on_the_results": {"notes": ["Through its 8 O, Na shares edges with 3 Sc and 2 V, and corners with 2 Na and 6 V. Through its 6 O, Sc shares edges with 3 Na, and corners with 6 V. Through its 4 O, V shares an edge with 1 Na, and corners with 3 Na, 3 Sc and 1 V (V–O–V 139°).", "The relaxed crystal is itself among the listed phases, one from OQMD.", "No moments survive from a start with parallel spins.", "The band gap is indirect, from the zone-boundary point k = (0, 0, 0.5) to a point near k = (0.46, 0.01, 0.03). The least direct gap lies at the zone-boundary point k = (0.5, 0.5, 0). Here k is in the reciprocal axes of the conventional cell."]}, "run_times": {"relaxation_and_ground_state": ["The learned potential PET-OMat, first guess at the structure, which DFT may not use (11 atoms): 8 s on 4 vCPUs (Intel Xeon).", "r²SCAN single point, 2 runs (11 atoms): 13 s (60 k-points, spin-polarised) and 27 s (288 k-points) on 4 vCPUs.", "r²SCAN relaxation (11 atoms, 60 k-points, 6 steps): 15 s on 4 vCPUs (Intel Xeon).", "r²SCAN single point with band energies (11 atoms, 60 k-points, bands at 132 k-points): 7 s on 16 vCPUs (AMD EPYC).", "r²SCAN single point with band energies, 2 runs (11 atoms, 60 k-points): 8 s (bands at 27 k-points) and 19 s (bands at 74 k-points) on 4 vCPUs.", "Together these used 7.9 vCPU-minutes."]}}